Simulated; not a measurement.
{"formula": "CaPd3Sb2", "space_group": "C2/m", "property": "Mössbauer parameters", "of": {"nucleus": "121Sb"}, "method": {"name": "r²SCAN", "program": "dft", "known_error": "In our tests its isomer shifts missed 16 measured ones by 0.5 mm/s on average, and its quadrupole couplings missed 83 measured ones of various elements, three of them Sb's, by 10% in the median."}, "notes": ["The parameters are for atoms at rest. Velocities are for the γ ray of 37.13 keV. The coupling is eQVzz, for the ground level's tabulated quadrupole moment Q of −543 mb (Stone, IAEA, INDC(NDS)-0833, 2021). A site's number counts its element's sites in the structure's order.", "The isomer shift is against InSb, from the density at the nucleus by a straight line that is fitted to the measured shifts of 16 sites. In our tests that line put InSb itself at +0.47 mm/s, and not at zero. How well it ranks similar crystals hasn't been tested.", "Spin–orbit coupling is left out, which can move the gradients at and beside Sb. In our tests it moved some heavy elements' by next to nothing, and Bi's in Bi₂Se₃ by over half."], "caution": "The crystal's structure or ground state is in some doubt; see the notes after the results.", "values": {"sites": {"Sb1": {"isomer_shift_mm_per_s": 0.93, "quadrupole_coupling_mm_per_s": 5.23, "Vzz_1e21_V_per_m2": -11.9, "asymmetry": 0.44, "Vzz_axis": "at 23° to its shortest bond (to Pd)"}, "Sb2": {"isomer_shift_mm_per_s": 0.5, "quadrupole_coupling_mm_per_s": -8.97, "Vzz_1e21_V_per_m2": 20.5, "asymmetry": 0.52, "Vzz_axis": "at 67° to its shortest bond (to Pd)"}}, "mean_isomer_shift_mm_per_s": 0.71}, "structure": {"cell": {"a": 16.342, "b": 4.531, "c": 6.746, "beta": 104.02}, "sites": [["Ca", "4i", 0.1196, 0, 0.1597], ["Pd", "4i", 0.0701, 0, 0.6746], ["Pd", "4i", 0.3061, 0, 0.0924], ["Pd", "4i", 0.3617, 0, 0.5087], ["Sb", "4i", 0.232, 0, 0.6986], ["Sb", "4i", 0.4849, 0, 0.2218]], "relaxed_in": "r²SCAN", "starting_structure": "a calculated one from the Alexandria database"}, "ground_state": {"method": "r²SCAN", "program": "dft", "energy_above_hull_meV_per_atom": 38, "magnetic_order": "none"}, "notes_on_the_results": {"notes": ["By Löwdin's projections, Sb1's valence shell holds 1.58 s and 3.50 p electrons, of which the p orbital along the axis of Vzz holds 1.24 electrons, and the two across it 1.13 each on average; Sb2's valence shell holds 1.60 s and 3.55 p electrons, of which the p orbital along the axis of Vzz holds 1.04 electrons, and the two across it 1.25 each on average. These counts move charge from anions to cations, so they compare only between sites with like neighbours, and to about 0.03 electron. In our tests such counts followed large changes of a gradient, but not always those of about 10%. In a few test crystals an s electron was worth about −19 mm/s of shift, and a p electron +1.", "The remaining notes are on the crystal's structure and ground state.", "The crystal lies 38 meV per atom above another structure of this formula, one from Alexandria in space group C2/m too but with its atoms arranged differently."]}, "run_times": {"this_property": ["r²SCAN single point with electric field gradients, 2 runs (12 atoms): 30 s (405 k-points) and 32 s (800 k-points) on 16 vCPUs (Intel Xeon).", "r²SCAN single point (12 atoms, 405 k-points): 19 s on 16 vCPUs (AMD EPYC).", "Together these used 22 vCPU-minutes."]}}